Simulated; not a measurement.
{"formula": "Pu2BrF4", "space_group": "R-3m", "property": "orbital make-up of the electronic states", "method": {"name": "r²SCAN+U (U = 1 eV on Pu), with Löwdin's projections of the states", "program": "dft", "known_error": "We haven't tested it with a U on an f shell, and without a U another choice of orbitals often changes a share by 10 to 60% of itself, and typically moves a centre by 0.1 eV, or by 0.3 for an early metal's d and 0.7 for a metal's p."}, "notes": ["The DFT code projects the states on free atoms' orbitals, made orthogonal by Löwdin's method, and our own script averages over energy, so counts and shares are approximate.", "A shell's centre is the mean energy of the middle 80% of its filled states, over all its element's atoms, and its marks are the means around their 10% and 90% points. Its count includes its share of the bonds, so a formally empty shell has one too.", "What a shell has below the lowest energy that is counted, as in the 2s bands of N, O and F, is left out, so its count can be short.", "Energies are from the Fermi level, and states are counted down to −12 eV. A shell may have gaps between its marks, so its centre is a mean and needn't be a level. Weight in a distant band can pull a mark far out, and the centre too.", "The U lowers the filled states of the shell that it acts on and raises the empty ones, so these figures depend on its size.", "In reality the 5f states of Pu are much changed by spin–orbit coupling and by correlation, which are left out, so their figures are only a rough guide.", "Densities of states are of both spins, and are converged to about 5%, except beside narrow peaks and in dips. Those at the Fermi level are averaged over about 0.1 eV, so beside a steep edge they take in its tail.", "The rest of the states lies in shells that aren't named, such as most elements' outer s, or in no orbital, as between the atoms. Most metals' empty p shells aren't projected on, so their neighbours' counts and shares take in part of that weight.", "The d shell of Pu is wide enough to take in part of the neighbours' states, so its weight in the filled states and at the Fermi level can be too high.", "These states are calculated without spin–orbit coupling, which would split Br 4p.", "The remaining notes are on the crystal's structure and ground state.", "The ground state's moments on plutonium are the spins alone, without the orbital moments that spin–orbit coupling brings. The real moments on plutonium, and their order, may be quite different, and in many such metals they vanish.", "r²SCAN+U can choose the wrong magnetic order, or give one to a crystal that really has none."], "caution": "The crystal's structure or ground state is in some doubt; see the notes after the results.", "values": {"filled_shells": {"Pu 6d": {"electrons_per_atom": 0.9, "centre_eV": -7.67, "lower_mark_eV": -8.9, "upper_mark_eV": -4.7}, "Pu 5f": {"electrons_per_atom": 5.6, "centre_eV": -1.4, "lower_mark_eV": -2.6, "upper_mark_eV": -0.5}, "Br 4p": {"electrons_per_atom": 5.3, "centre_eV": -5.32, "lower_mark_eV": -6.3, "upper_mark_eV": -4.9}, "F 2p": {"electrons_per_atom": 5.5, "centre_eV": -7.71, "lower_mark_eV": -8.8, "upper_mark_eV": -6.8}}, "states_at_the_fermi_level_per_eV_per_atom": 1.04, "mean_states_per_eV_per_atom_in_ranges_from_the_fermi_level": {"−1.5 to 0 eV": 0.65, "−0.3 to 0 eV": 0.49, "0 to 0.3 eV": 0.47, "0 to 1.5 eV": 0.28}, "shares_at_the_fermi_level_percent": {"Pu 5f": 96, "F 2p": 1, "Pu 6d": 1, "the rest": 1}, "states_at_the_fermi_level_per_eV_per_atom_of_its_element": {"Pu 6d": 0.045, "Pu 5f": 3.52, "Br 4p": 0.028, "F 2p": 0.024}}, "structure": {"cell": {"a": 4.178, "c": 24.152}, "sites": [["Pu", "6c", 0, 0, 0.2371], ["Br", "3a", 0, 0, 0], ["F", "6c", 0, 0, 0.1372], ["F", "6c", 0, 0, 0.4254]], "relaxed_in": "r²SCAN+U (U = 1 eV on Pu)", "starting_structure": "a calculated one from the Alexandria database"}, "ground_state": {"method": "r²SCAN+U", "program": "dft", "energy_above_hull_meV_per_atom": 0, "magnetic_order": "ferromagnetic", "kind_of_order_is_decided_in_this_method": false}, "notes_on_the_results": {"notes": ["Within 1.5 eV of the Fermi level the density of states, per eV and atom and averaged over about 0.1 eV, is highest (1.41) at −1.45 eV. It stays above half of that from −1.78 to −1.32 eV, which reaches beyond those 1.5 eV. Unaveraged, it is under 0.002, as in a gap or a very light band, from about +0.12 to +0.67 eV.", "The remaining notes are on the crystal's structure and ground state.", "The lowest calculated mixture of competing phases rests on the fitted energy of Pu, with which that metal's compounds can be off by 1 eV for each of its atoms. Alloys and other metal-rich compounds of Pu are left out in r²SCAN+U, and one of them might lower the mixture.", "The magnetic order is undecided, since the lowest states are too close to rank with confidence.", "In its magnetic order, a distortion strains the crystal by up to 0.9% and shifts atoms by up to 0.05 Å, which is averaged out in the structure that is given.", "The electrons with a U may settle in several states, and this is the lowest that a search found in this cell.", "The crystal comes out as a metal with its U, which suits insulators: a U favours moments, and an order of charges or orbitals that would open a gap can be missed."]}, "run_times": {"this_property": ["r²SCAN+U single point with density of states (7 atoms, 10×10×10 k-mesh, 19×19×19 k-mesh for the density of states, spin-polarised): 3.9 min on 16 vCPUs (Intel Xeon)."]}}